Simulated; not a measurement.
{"formula": "CsCaMn2Br8", "space_group": "P-3", "property": "relaxed structure and formation energy", "method": {"name": "r²SCAN+U+rVV10 (U = 1.7 eV on Mn)", "program": "dft", "known_error": "On oxides and halides with a U in our tests, it missed measured formation enthalpies by 0.03 eV per atom and volumes by 2% on average. Its competing phases and elements may have used any of our builds. Put on one zero, their energies agreed within 0.13 meV per atom in nine of ten, but about one magnetic run in fifty ended in another state."}, "notes": ["A learned potential took the relaxation's first steps, and DFT finished it. No distortion of lower symmetry was looked for, except any that an order of spins or orbitals brings, so the crystal may be unstable against one.", "The hull is built from a list of measured and predicted phases of these elements, in the same method. Most of those were relaxed by a learned potential and then loosely by DFT, which in a few left the potential's cell as it was.", "The energies of the metals with a U, and of O₂, F₂ and Cl₂, each have a shift that is fitted to measured formation enthalpies.", "The states at the Fermi level are averaged over about 0.1 eV.", "A label such as Br1 counts that element's sites, in the structure's order.", "The formation energy is relative to bcc Cs, fcc Ca, Mn's fitted energy and solid Br₂.", "Our list of phases has no other structure of this formula, so none was compared.", "r²SCAN+U+rVV10 can choose the wrong magnetic order, or give one to a crystal that really has none."], "caution": "Some of these results are doubtful; see the notes after them.", "values": {"formation_energy_eV_per_atom": -1.469, "energy_above_hull_meV_per_atom": 106, "band_gap_eV": 0.0, "states_at_fermi_level_per_eV_per_atom": 0.78, "unenhanced_sommerfeld_coefficient_mJ_per_K2_per_mol_of_atoms": 1.84, "density_g_per_cm3": 3.89, "volume_Å3_per_atom": 32.8, "magnetic_order": "ferromagnetic", "kind_of_order_is_decided_in_this_method": true, "net_moment_μB_per_formula_unit": 9.0, "dimensions_of_bonding": 3, "is_polar": false, "nearest_neighbours_Å": {"Mn–Br": 2.45, "Ca–Br": 2.87, "Cs–Br": 3.91}, "neighbours": {"Cs": "12 Br (6 at 3.91 and 6 at 3.94 Å) [CsBr₁₂ cuboctahedron]", "Ca": "6 Br at 2.87 Å [CaBr₆ octahedron]", "Mn": "4 Br (1 at 2.45 and 3 at 2.48 Å) [MnBr₄ tetrahedron]", "Br1": "1 Mn at 2.45 Å and 3 Cs at 3.94 Å", "Br2": "1 Mn at 2.48 Å, 1 Ca at 2.87 Å and 1 Cs at 3.91 Å"}, "lowest_mixture_of_other_formulas": [{"formula": "MnBr2", "space_group": "P-3m1", "share_of_atoms": 0.333, "formation_energy_eV_per_atom": -1.26}, {"formula": "CsMnBr3", "space_group": "P6_3/mmc", "share_of_atoms": 0.278, "formation_energy_eV_per_atom": -1.643, "structure_is_from": "the Materials Project"}, {"formula": "CaBr2", "space_group": "R-3m", "share_of_atoms": 0.25, "formation_energy_eV_per_atom": -2.298, "structure_is_from": "Alexandria"}, {"formula": "CsBr4", "space_group": "P2_1/c", "share_of_atoms": 0.139, "formation_energy_eV_per_atom": -0.894, "structure_is_by_analogy": true}], "energy_above_that_mixture_meV_per_atom": 106}, "structure": {"cell": {"a": 6.817, "c": 9.78}, "sites": [["Cs", "1a", 0, 0, 0], ["Ca", "1b", 0, 0, 0.5], ["Mn", "2d", "1/3", "2/3", 0.2497], ["Br", "2d", "1/3", "2/3", -0.0005], ["Br", "6g", 0.0208, 0.3458, 0.6764]], "relaxed_in": "r²SCAN+U+rVV10 (U = 1.7 eV on Mn)", "before_relaxation": {"source": "a calculated one from the Alexandria database", "space_group": "P-3", "cell": {"a": 7.056, "c": 10.186}, "sites": [["Cs", "1a", 0, 0, 0], ["Ca", "1b", 0, 0, 0.5], ["Mn", "2d", "1/3", "2/3", 0.2602], ["Br", "2d", "1/3", "2/3", 0.0256], ["Br", "6g", 0.0006, 0.3303, 0.6737]]}}, "notes_on_the_results": {"notes": ["Through its 6 Br, Ca shares corners with 6 Mn. Through its 4 Br, Mn shares corners with 3 Ca. That count leaves out Cs.", "The CaBr₂ in the mixture lies 7 meV per atom below a measured form, which is in space group Pnnm (COD 4031227).", "Occupations of the d shells' natural orbitals, out of 1 for each spin, with U = 1.7 eV on Mn: Mn, majority 1.00 × 2, 0.98, 0.97 × 2 and minority 0.09, 0.08 × 2, 0.04 × 2.", "The electrons with a U may settle in several states, and this is the lowest that a search found in this cell.", "Its Fermi level lies about 0.2 eV below a gap of about 4.0 eV, with 1 hole between them for every 12 atoms.", "The crystal comes out as a metal with its U, which suits insulators: a U favours moments, and an order of charges or orbitals that would open a gap can be missed."]}, "run_times": {"relaxation_and_ground_state": ["The learned potential PET-OMat, first guess at the structure, which DFT may not use (12 atoms): 15 s on 4 vCPUs (AMD EPYC).", "r²SCAN+U+rVV10 single point, 7 runs (12 atoms, spin-polarised): from 10 s (18 k-points, light settings) to 30 s (48 k-points, light settings) on 4 vCPUs (Intel Xeon), summing to 2.4 min.", "r²SCAN+U+rVV10 single point, 11 runs (spin-polarised): from 8 s (12 atoms, 72 k-points, light settings) to 62 s (24 atoms, 144 k-points) on 16 vCPUs (Intel Xeon), summing to 4.4 min.", "r²SCAN+U+rVV10 search for the lowest filling of the orbitals, 2 runs (12 atoms, 9 k-points, spin-polarised, light settings): 17 to 39 s each on 4 vCPUs (Intel Xeon).", "r²SCAN+U+rVV10 relaxation, 2 runs (spin-polarised): 22 s (12 atoms, 81 k-points, 7 steps) and 39 s (24 atoms, 75 k-points, 5 steps) on 16 vCPUs.", "r²SCAN+U+rVV10 single point with band energies, 2 runs (12 atoms, 288 k-points, spin-polarised): 29 s (bands at 29 k-points) and 37 s (bands at 116 k-points) on 16 vCPUs (Intel Xeon).", "Together these used 2.0 vCPU-hours."]}}